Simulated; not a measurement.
{"formula": "La6Sn2CN", "space_group": "Fm-3m", "property": "optical response and colour of a metal", "method": {"name": "r²SCAN", "program": "dft", "known_error": "In our tests on 21 metals, its reflectance near 633 nm missed the measured one by 4 percentage points in the median, but by 19 to 28 in copper, TiN and AuAl₂, and in an earlier test by 38 in VN."}, "notes": ["The spectrum is that of independent particles, without local fields or spin–orbit coupling. The free electrons' damping isn't calculated, but taken as 0.1 eV. The transitions between bands are smeared by 0.1 eV, and their lifetimes, which would smooth peaks and dips, are left out.", "A reflectance is a flat surface's at normal incidence, and the colour is that of its mirror reflection in daylight. They and ε are means over polarisations. The film is free-standing and has that mean ε, and the sunlight is AM1.5G. The sphere is far smaller than the wavelength, and a value for a range is a mean over photon energy.", "r²SCAN misplaces the f levels of La, so the transitions from or to them are unreliable.", "The lowest plasmon is taken as the first energy at which ε₁ rises through zero with an ε₂ under 2, or under 5 if that zero is sharp. The strongest peak of energy loss can lie far higher. Over 8 eV ε₁ often grazes zero, so the plasmon can be many eV wide, and another zero could have counted. Its energy hasn't been tested against measurement."], "values": {"unscreened_plasma_energy_of_free_electrons_eV": 3.65, "lowest_plasmon_eV": 11.57, "interband_onset_eV": null, "reflectance_percent": {"450 nm": 46, "550 nm": 42, "633 nm": 41, "650 nm": 41}, "permittivity_at_633_nm": {"ε1": 6.8, "ε2": 13}, "interband_ε2": {"0.5 eV": 1.5, "0.75 eV": 22, "1 eV": 30, "1.25 eV": 13, "1.5 eV": 7.6, "2 eV": 13, "3 eV": 11, "5 eV": 10}, "colour_CIELAB": {"L*": 72, "a*": -2, "b*": -3, "C*": 3}, "sunlight_absorbed_by_an_opaque_piece_percent": 53, "daylight_through_a_10_nm_film_percent": 30, "absorption_of_a_small_sphere_in_water_um2_per_um3": {"400 to 700 nm": 16, "700 to 1350 nm": 8.7}, "mean_interband_ε2_from_800_to_2500_nm": 17}, "structure": {"cell": {"a": 10.33}, "sites": [["La", "24e", 0.2508, 0, 0], ["Sn", "8c", 0.25, 0.25, 0.25], ["C", "4a", 0, 0, 0], ["N", "4b", 0.5, 0.5, 0.5]], "relaxed_in": "r²SCAN", "starting_structure": "a calculated one from the Alexandria database"}, "ground_state": {"method": "r²SCAN", "program": "dft", "energy_above_hull_meV_per_atom": 0, "magnetic_order": "none"}, "notes_on_the_results": {"notes": ["The mean ε₁ first rises through zero at 0.61 eV, but with an ε₂ of 13 that is too damped to count as a plasmon. The lowest zero that is sharp, or has little loss, is the plasmon at 11.57 eV.", "Up to 8 eV, the mean ε₂ of the transitions between bands has local peaks of 31 at 0.9 eV, 16 at 2.5 eV and 10 at 5.0 eV. It is already over 1 at 0.3 eV, the lowest energy that is looked at, so no onset is given. A clear window, in which it stays under 1 just above the plasmon, is looked for only where the plasmon lies under 5 eV.", "Between 0.5 and 5 eV, a small sphere of it in water absorbs with its most prominent peak at 1.39 eV, where its cross-section for each volume is 16 μm² per μm³ and ε is −1.1 + 8.6i. By 5 eV that cross-section has risen further, to 48. The sphere's plasmon needs ε₁ near −3.5 and a small ε₂."]}, "run_times": {"this_property": ["r²SCAN single point with independent-particle optics (10 atoms, 6×6×6 k-mesh, 203 bands, k·p interpolation between the k-points): 88 s on 4 vCPUs (AMD EPYC)."]}}